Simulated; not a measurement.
{"formula": "BaMg2Ga4Al", "space_group": "R-3m", "property": "plasma frequency and Fermi velocity", "method": {"name": "r²SCAN", "program": "The DFT code and BoltzTraP2 26.3.1", "known_error": "In our tests on 28 metals, its plasma frequencies missed the measured ones by 13% in the median and were mostly too high, most of all in the magnets Fe and FeSn, at 1.7 and 2.6 times the measured."}, "notes": ["BoltzTraP2 interpolated the bands from 2317 irreducible k-points. The sums over the Fermi surface are at 300 K, without spin–orbit coupling. The plasma frequency is Drude's, unscreened. All electrons are taken to have one mean free path λ, which isn't calculated. Correlations that make electrons heavier are left out."], "structure": {"cell": {"a": 4.682, "c": 28.614}, "sites": [["Ba", "3a", 0, 0, 0], ["Mg", "6c", 0, 0, 0.2301], ["Ga", "6c", 0, 0, 0.1293], ["Ga", "6c", 0, 0, 0.4085], ["Al", "3b", 0, 0, 0.5]], "relaxed_in": "r²SCAN", "starting_structure": "a calculated one from the Alexandria database"}, "values": {"plasma_frequency_eV": 5.35, "rms_fermi_velocity_1e5_m_per_s": 8.56, "resistivity_times_mean_free_path_1e-16_ohm_m2": 15.8, "lowest_plasma_frequency_eV": 2.49, "highest_plasma_frequency_eV": 6.31, "resistivity_times_mean_free_path_along_best_axis_1e-16_ohm_m2": 11.7, "resistivity_times_mean_free_path_along_worst_axis_1e-16_ohm_m2": 51.8}, "ground_state": {"method": "r²SCAN", "program": "dft", "energy_above_hull_meV_per_atom": 133, "magnetic_order": "none"}, "notes_on_the_results": {"notes": ["The plasma frequency is 6.31 eV in the ab plane and 2.49 along c, with a root mean square of 5.35. On their own k-mesh, these sums have 0.34 states per eV and atom at the Fermi level.", "The resistivity times λ is 11.7 × 10⁻¹⁶ Ω m² in the ab plane and 51.8 along c, with a harmonic mean of 15.8."]}, "run_times": {"this_property": ["r²SCAN single point with band energies (8 atoms, 338 k-points, bands at 50 k-points): 12 s on 4 vCPUs (AMD EPYC).", "r²SCAN single point with band energies, 8 runs (8 atoms, 338 k-points): from 9 s (bands at 144 k-points) to 37 s (bands at 2,317 k-points) on 16 vCPUs, summing to 2.3 min.", "BoltzTraP2, band interpolation and Boltzmann transport, 5 runs (8 atoms, 5 bands): from 9 s (50 irreducible k-points) to 49 s (2,317 irreducible k-points) on 4 vCPUs (AMD EPYC), summing to 1.8 min.", "Together these used 44 vCPU-minutes."]}}